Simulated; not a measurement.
{"material": "Cu₃Se₂ on SiGe(001)", "family": "metallic compounds on silicon and germanium", "design": {"semiconductor": "SiGe", "face": "(001)", "contact": "Cu3Se2"}, "name": "Cu₃Se₂ on SiGe(001)", "semiconductor": "SiGe", "semiconductor_face": "(001)", "contact": "Cu3Se2", "contact_structure": "relaxed from COD 9009856", "contact_space_group": "P-42_1m", "spin": "none, so any magnetic order is left out", "terminating_element": null, "segregated_element": null, "method": "Periodic cells of alternating semiconductor and contact, each with two interfaces and its own orientation of the contact, which takes the strain. The learned potential PET-MAD chose each cell's endings and arrangement. Our DFT code then relaxed all but the semiconductor's middle in r²SCAN (PAW, 480 eV). A barrier joins r²SCAN's Fermi level to the bulk's HSE06 band edges through the electrostatic potential in that middle, with spin–orbit coupling in the valence edge. It and the interface energy are means of the cell's two interfaces. The interface energy is against the bulk semiconductor and the strained contact, whose strain energy is the learned potential's, at the chemical potentials given, which are in the middle of any range that is left free, and against the pure element for any added atoms. That with no reservoir has each cell at the potentials that favour it least, of those that the two crystals allow. A relaxation has settled once its forces are under 0.12 eV/Å and the next step promises under 0.03 eV, or once they are under 0.35 eV/Å and two steps have gained under 0.03 eV.", "check_against_measurements": {"summary": "This method failed its comparison with measurements on such contacts. Against published barriers of 12 compound contacts on Si and Ge, half of them sputtered nitrides and most with one reading, it was 0.30 eV off (root mean square). The difference between two contacts was 0.36 eV off, which is worse than the 0.26 eV of predicting none, and had the right sign in only 7 of 18 pairs that differ by 0.2 eV or more. Three of the nitrides, including the worst miss, had an amorphous layer at the interface, which the calculation lacks, but it fails without them too. SiGe and interface energies are unchecked. So these values are this method's, and aren't known to be a real contact's.", "properties": {}}, "notes": ["every interface is clean and at 0 K; the search lets the outer 3 to 4 Å of each crystal mix, which for a reactive metal can take up most or all of the contact, as that may be only 11 Å thick", "the search is short and can miss the lowest arrangement, and the barriers have no image lowering or band bending", "the k-mesh is shifted to leave out the zone's centre, so states at a band's very edge aren't sampled; a negative barrier means that the Fermi level lies in the band, and its size is rough", "VASP supplied the band edges' small steps from the k-mesh to the true extrema, and the spin–orbit shift", "SiGe is an ordered crystal, which stands for the alloy with equal parts"], "caution": "Some of these results are doubtful; see the notes after them.", "electron_barrier_eV": 0.87, "hole_barrier_eV": 0.16, "hse06_band_gap_eV": 1.03, "interface_energy_J_per_m2": 0.44, "interface_energy_with_no_reservoir_J_per_m2": 0.55, "values_are": "means over the cells", "cells_without_a_result": 0, "barrier_standard_error_eV": 0.09, "barrier_standard_error_is": "from the difference between a cell's two interfaces", "chemical_potentials_against_the_elements_eV": {"Si": 0.01, "Ge": 0.01, "Cu": -0.16, "Se": -0.24}, "cells": [{"contact_face": "(110)", "contact_strains_percent": [1.3, -2.0], "area_angstrom2": 76.9, "formula": "Cu31Ge45Se24Si50", "electron_barrier_eV": 0.91, "hole_barrier_eV": 0.13, "interface_energy_J_per_m2": 0.43, "rough_electron_barriers_at_the_semiconductors_upper_and_lower_faces_from_the_field_in_its_middle_eV": [0.96, 0.86], "k_mesh": [4, 4, 1], "largest_force_eV_per_angstrom": 0.111, "relaxation_settled": true, "thickest_mixed_layer_angstrom": 0.0, "contact_atoms": 55, "contact_atoms_over_3.6_angstrom_from_the_semiconductors": 38, "structure_from_the_learned_potential": {"lattice_angstrom": [[3.921, 7.841, 0.0], [-7.841, 3.921, 0.0], [-2.24, 2.168, 40.072]], "species": ["Cu", "Cu", "Se", "Se", "Cu", "Cu", "Cu", "Se", "Se", "Cu", "Cu", "Cu", "Cu", "Se", "Se", "Cu", "Cu", "Se", "Se", "Si", "Si", "Si", "Si", "Si", "Ge", "Ge", "Ge", "Ge", "Ge", "Si", "Si", "Si", "Si", "Si", "Ge", "Ge", "Ge", "Ge", "Ge", "Si", "Si", "Si", "Si", "Si", "Ge", "Ge", "Ge", "Ge", "Ge", "Si", "Si", "Si", "Si", "Si", "Ge", "Ge", "Ge", "Ge", "Ge", "Si", "Si", "Si", "Si", "Si", "Ge", "Ge", "Ge", "Ge", "Ge", "Si", "Si", "Si", "Si", "Si", "Ge", "Ge", "Ge", "Ge", "Ge", "Si", "Si", "Si", "Si", "Si", "Ge", "Ge", "Ge", "Ge", "Ge", "Si", "Si", "Si", "Si", "Si", "Ge", "Ge", "Ge", "Ge", "Ge", "Si", "Si", "Si", "Si", "Si", "Ge", "Ge", "Ge", "Ge", "Ge", "Si", "Si", "Si", "Si", "Si", "Se", "Se", "Cu", "Cu", "Cu", "Se", "Se", "Cu", "Se", "Cu", "Cu", "Se", "Se", "Se", "Cu", "Cu", "Cu", "Cu", "Se", "Se", "Cu", "Cu", "Cu", "Cu", "Se", "Se", "Cu", "Cu", "Cu", "Cu", "Se", "Se", "Cu", "Cu", "Se", "Se"], "cartesian_positions_angstrom": [[-2.049, 5.762, -16.874], [-0.007, 9.757, -16.883], [-6.848, 5.863, -16.096], [-4.949, 9.698, -16.127], [1.4, 7.722, -16.106], [-2.499, 9.728, -16.055], [-0.601, 3.786, -15.925], [-1.029, 7.774, -15.762], [-3.024, 3.815, -15.727], [-3.954, 11.729, -15.183], [-5.916, 7.778, -14.96], [-4.073, 4.585, -13.71], [0.198, 7.314, -13.726], [-4.031, 7.035, -13.688], [0.147, 4.833, -13.669], [-2.0, 8.544, -13.641], [-1.947, 3.258, -13.623], [-6.115, 3.234, -13.479], [2.238, 8.592, -13.465], [-3.907, 11.755, -12.009], [-0.747, 7.867, -11.693], [-3.196, 3.922, -11.682], [-0.706, 3.994, -11.645], [-3.242, 7.77, -11.632], [0.064, 1.956, -10.552], [-3.983, 9.809, -10.539], [0.0, 9.809, -10.451], [-0.17, 5.942, -10.328], [-3.756, 5.835, -10.302], [1.911, 5.87, -9.121], [-5.846, 5.899, -9.114], [-1.921, 1.875, -9.087], [-1.996, 9.894, -9.084], [-1.954, 5.89, -8.784], [1.957, 3.925, -7.688], [1.975, 7.795, -7.658], [-5.889, 3.971, -7.656], [-1.968, 7.948, -7.595], [-1.953, 3.828, -7.603], [0.012, 7.858, -6.248], [-3.929, 3.909, -6.245], [-3.942, 7.861, -6.245], [0.002, 0.001, -6.248], [0.015, 3.904, -6.245], [-3.921, 1.96, -4.852], [-3.921, 5.881, -4.852], [-3.921, 9.802, -4.852], [0.0, 1.96, -4.852], [0.0, 5.881, -4.852], [1.96, 5.881, -3.465], [-1.96, 1.96, -3.465], [-1.96, 5.881, -3.465], [-1.96, 9.802, -3.465], [-5.881, 5.881, -3.465], [1.96, 7.841, -2.079], [-1.96, 3.921, -2.079], [-1.96, 7.841, -2.079], [-5.881, 3.921, -2.079], [1.96, 3.921, -2.079], [-3.921, 7.841, -0.693], [0.0, 0.0, -0.693], [0.0, 3.921, -0.693], [0.0, 7.841, -0.693], [-3.921, 3.921, -0.693], [-3.921, 9.802, 0.693], [0.0, 1.96, 0.693], [0.0, 5.881, 0.693], [-3.921, 1.96, 0.693], [-3.921, 5.881, 0.693], [-1.96, 5.881, 2.079], [-1.96, 9.802, 2.079], [-5.881, 5.881, 2.079], [1.96, 5.881, 2.079], [-1.96, 1.96, 2.079], [-1.96, 7.841, 3.465], [-5.881, 3.921, 3.465], [1.96, 3.921, 3.465], [1.96, 7.841, 3.465], [-1.96, 3.921, 3.465], [0.0, 3.921, 4.852], [0.0, 7.841, 4.852], [-3.921, 3.921, 4.852], [-3.921, 7.841, 4.852], [0.0, 0.0, 4.852], [-0.005, 5.878, 6.248], [-3.932, 1.957, 6.234], [-3.895, 5.883, 6.249], [-3.944, 9.799, 6.246], [0.011, 1.96, 6.235], [-1.963, 1.956, 7.594], [-1.976, 9.776, 7.622], [-5.867, 5.889, 7.625], [-1.945, 5.895, 7.669], [1.941, 5.864, 7.656], [-5.879, 3.906, 8.973], [1.88, 7.86, 8.995], [-1.896, 3.891, 9.002], [-1.983, 7.853, 9.092], [-5.842, 7.823, 9.071], [3.871, 7.829, 10.295], [-3.885, 3.911, 10.328], [0.044, 3.907, 10.458], [-0.032, 7.869, 10.499], [-3.919, 7.815, 10.553], [0.059, 1.869, 11.75], [-3.995, 9.889, 11.801], [-3.844, 5.749, 11.841], [-3.973, 2.053, 11.844], [-0.013, 5.874, 11.839], [-5.837, 5.162, 13.062], [-2.066, 10.588, 13.074], [-1.914, 1.878, 13.091], [1.903, 5.932, 13.294], [-1.902, 5.824, 13.33], [-1.549, 3.754, 14.475], [1.79, 7.929, 14.51], [-4.599, 8.353, 14.552], [0.86, 4.273, 14.782], [-2.239, 7.314, 14.969], [-5.461, 6.164, 15.12], [-2.674, 9.643, 15.118], [-0.518, 5.97, 16.087], [1.409, 5.075, 17.158], [-6.044, 2.543, 17.39], [-3.849, 5.336, 17.521], [-0.385, 1.031, 17.396], [-3.789, 3.047, 17.2], [-2.192, 7.023, 17.38], [3.227, 6.534, 17.406], [1.406, 2.602, 17.387], [-0.358, 6.014, 18.682], [-2.166, 2.081, 18.596], [-3.267, 9.92, 19.422], [-5.218, 6.002, 19.395], [1.174, 4.085, 19.653], [3.153, 8.072, 19.652], [-2.727, 6.028, 19.742], [-0.708, 10.082, 19.439], [0.641, 7.963, 19.728], [-1.275, 4.025, 19.792], [-4.231, 7.969, 20.556], [-6.193, 4.078, 20.56], [-0.438, 8.582, 21.772], [-2.406, 4.672, 21.915], [-2.375, 7.156, 21.898], [-4.322, 3.207, 21.806], [1.829, 7.414, 21.798], [-0.106, 3.589, 21.92], [1.832, 5.012, 21.85], [-0.142, 1.166, 21.883]]}, "structure_relaxed_in_r2scan": {"lattice_angstrom": [[3.921, 7.841, 0.0], [-7.841, 3.921, 0.0], [-2.226, 2.181, 40.045]], "species": ["Cu", "Cu", "Se", "Se", "Cu", "Cu", "Cu", "Se", "Se", "Cu", "Cu", "Cu", "Cu", "Se", "Se", "Cu", "Cu", "Se", "Se", "Si", "Si", "Si", "Si", "Si", "Ge", "Ge", "Ge", "Ge", "Ge", "Si", "Si", "Si", "Si", "Si", "Ge", "Ge", "Ge", "Ge", "Ge", "Si", "Si", "Si", "Si", "Si", "Ge", "Ge", "Ge", "Ge", "Ge", "Si", "Si", "Si", "Si", "Si", "Ge", "Ge", "Ge", "Ge", "Ge", "Si", "Si", "Si", "Si", "Si", "Ge", "Ge", "Ge", "Ge", "Ge", "Si", "Si", "Si", "Si", "Si", "Ge", "Ge", "Ge", "Ge", "Ge", "Si", "Si", "Si", "Si", "Si", "Ge", "Ge", "Ge", "Ge", "Ge", "Si", "Si", "Si", "Si", "Si", "Ge", "Ge", "Ge", "Ge", "Ge", "Si", "Si", "Si", "Si", "Si", "Ge", "Ge", "Ge", "Ge", "Ge", "Si", "Si", "Si", "Si", "Si", "Se", "Se", "Cu", "Cu", "Cu", "Se", "Se", "Cu", "Se", "Cu", "Cu", "Se", "Se", "Se", "Cu", "Cu", "Cu", "Cu", "Se", "Se", "Cu", "Cu", "Cu", "Cu", "Se", "Se", "Cu", "Cu", "Cu", "Cu", "Se", "Se", "Cu", "Cu", "Se", "Se"], "cartesian_positions_angstrom": [[-2.072, 5.751, -16.831], [-0.034, 9.757, -16.855], [-6.843, 5.861, -16.114], [-4.952, 9.699, -16.13], [1.366, 7.718, -16.056], [-2.49, 9.755, -16.049], [-0.577, 3.81, -15.889], [-1.054, 7.783, -15.732], [-3.011, 3.799, -15.69], [-3.949, 11.736, -15.17], [-5.894, 7.762, -14.938], [-4.081, 4.563, -13.695], [0.222, 7.337, -13.724], [-4.013, 7.007, -13.693], [0.172, 4.837, -13.679], [-2.023, 8.564, -13.613], [-1.908, 3.244, -13.577], [-6.114, 3.229, -13.477], [2.255, 8.59, -13.467], [-3.905, 11.746, -11.971], [-0.751, 7.862, -11.684], [-3.211, 3.923, -11.664], [-0.693, 3.977, -11.626], [-3.249, 7.77, -11.61], [0.074, 1.953, -10.528], [-3.99, 9.797, -10.519], [-0.005, 9.802, -10.45], [-0.172, 5.935, -10.32], [-3.759, 5.836, -10.282], [1.909, 5.864, -9.095], [-5.84, 5.9, -9.079], [-1.93, 1.873, -9.082], [-1.994, 9.893, -9.072], [-1.954, 5.879, -8.77], [1.958, 3.925, -7.669], [1.968, 7.8, -7.651], [-5.895, 3.962, -7.641], [-1.971, 7.938, -7.597], [-1.944, 3.822, -7.597], [0.008, 7.858, -6.244], [-3.927, 3.906, -6.244], [-3.937, 7.86, -6.241], [-0.004, -0.001, -6.243], [0.017, 3.903, -6.238], [-3.921, 1.96, -4.852], [-3.921, 5.881, -4.852], [-3.921, 9.802, -4.852], [0.0, 1.96, -4.852], [0.0, 5.881, -4.852], [1.96, 5.881, -3.465], [-1.96, 1.96, -3.465], [-1.96, 5.881, -3.465], [-1.96, 9.802, -3.465], [-5.881, 5.881, -3.465], [1.96, 7.841, -2.079], [-1.96, 3.921, -2.079], [-1.96, 7.841, -2.079], [-5.881, 3.921, -2.079], [1.96, 3.921, -2.079], [-3.921, 7.841, -0.693], [0.0, 0.0, -0.693], [0.0, 3.921, -0.693], [0.0, 7.841, -0.693], [-3.921, 3.921, -0.693], [-3.921, 9.802, 0.693], [0.0, 1.96, 0.693], [0.0, 5.881, 0.693], [-3.921, 1.96, 0.693], [-3.921, 5.881, 0.693], [-1.96, 5.881, 2.079], [-1.96, 9.802, 2.079], [-5.881, 5.881, 2.079], [1.96, 5.881, 2.079], [-1.96, 1.96, 2.079], [-1.96, 7.841, 3.465], [-5.881, 3.921, 3.465], [1.96, 3.921, 3.465], [1.96, 7.841, 3.465], [-1.96, 3.921, 3.465], [0.0, 3.921, 4.852], [0.0, 7.841, 4.852], [-3.921, 3.921, 4.852], [-3.921, 7.841, 4.852], [0.0, 0.0, 4.852], [0.0, 5.878, 6.248], [-3.93, 1.96, 6.231], [-3.907, 5.882, 6.248], [-3.932, 9.801, 6.248], [0.01, 1.959, 6.235], [-1.964, 1.959, 7.595], [-1.966, 9.782, 7.627], [-5.869, 5.888, 7.63], [-1.949, 5.884, 7.654], [1.95, 5.868, 7.654], [-5.871, 3.911, 8.978], [1.892, 7.865, 8.993], [-1.906, 3.892, 8.999], [-1.982, 7.844, 9.064], [-5.848, 7.826, 9.064], [3.881, 7.829, 10.29], [-3.88, 3.91, 10.333], [0.033, 3.907, 10.441], [-0.034, 7.859, 10.462], [-3.911, 7.822, 10.519], [0.05, 1.874, 11.755], [-4.0, 9.888, 11.788], [-3.842, 5.77, 11.836], [-3.956, 2.032, 11.831], [-0.003, 5.876, 11.816], [-5.835, 5.149, 13.041], [-2.045, 10.569, 13.038], [-1.92, 1.883, 13.092], [1.893, 5.919, 13.292], [-1.884, 5.813, 13.313], [-1.568, 3.754, 14.518], [1.729, 7.924, 14.511], [-4.597, 8.317, 14.48], [0.844, 4.243, 14.814], [-2.199, 7.4, 14.874], [-5.404, 6.157, 15.123], [-2.776, 9.716, 15.1], [-0.432, 6.057, 15.951], [1.44, 5.129, 17.185], [-5.893, 1.704, 17.359], [-3.975, 5.424, 17.462], [-0.474, 1.13, 17.392], [-3.946, 3.074, 17.335], [-2.15, 7.006, 17.352], [3.313, 6.596, 17.468], [1.351, 2.64, 17.323], [-0.318, 6.027, 18.635], [-2.226, 2.117, 18.588], [-3.229, 9.922, 19.408], [-5.278, 6.044, 19.382], [1.181, 4.162, 19.617], [3.17, 8.101, 19.643], [-2.721, 6.075, 19.681], [-0.714, 10.096, 19.549], [0.67, 7.96, 19.75], [-1.29, 4.059, 19.788], [-4.21, 7.993, 20.516], [-6.192, 4.103, 20.566], [-0.455, 8.595, 21.781], [-2.401, 4.696, 21.889], [-2.393, 7.164, 21.885], [-4.333, 3.235, 21.827], [1.844, 7.438, 21.803], [-0.068, 3.623, 21.89], [1.866, 5.033, 21.833], [-0.138, 1.189, 21.861]]}}, {"contact_face": "(001)", "contact_strains_percent": [-2.0, -2.0], "area_angstrom2": 76.9, "formula": "Cu30Ge45Se25Si50", "electron_barrier_eV": 0.9, "hole_barrier_eV": 0.13, "interface_energy_J_per_m2": 0.44, "k_mesh": [4, 4, 1], "largest_force_eV_per_angstrom": 0.055, "relaxation_settled": true, "thickest_mixed_layer_angstrom": 0.0, "contact_atoms": 55, "contact_atoms_over_3.6_angstrom_from_the_semiconductors": 40, "structure_from_the_learned_potential": {"lattice_angstrom": [[3.921, 7.841, 0.0], [-7.841, 3.921, 0.0], [0.652, -4.11, 40.154]], "species": ["Cu", "Cu", "Cu", "Cu", "Se", "Se", "Se", "Se", "Se", "Cu", "Se", "Se", "Cu", "Se", "Cu", "Si", "Si", "Si", "Si", "Si", "Ge", "Ge", "Ge", "Ge", "Ge", "Si", "Si", "Si", "Si", "Si", "Ge", "Ge", "Ge", "Ge", "Ge", "Si", "Si", "Si", "Si", "Si", "Ge", "Ge", "Ge", "Ge", "Ge", "Si", "Si", "Si", "Si", "Si", "Ge", "Ge", "Ge", "Ge", "Ge", "Si", "Si", "Si", "Si", "Si", "Ge", "Ge", "Ge", "Ge", "Ge", "Si", "Si", "Si", "Si", "Si", "Ge", "Ge", "Ge", "Ge", "Ge", "Si", "Si", "Si", "Si", "Si", "Ge", "Ge", "Ge", "Ge", "Ge", "Si", "Si", "Si", "Si", "Si", "Ge", "Ge", "Ge", "Ge", "Ge", "Si", "Si", "Si", "Si", "Si", "Ge", "Ge", "Ge", "Ge", "Ge", "Si", "Si", "Si", "Si", "Si", "Se", "Se", "Se", "Se", "Cu", "Se", "Cu", "Cu", "Se", "Se", "Se", "Cu", "Cu", "Se", "Cu", "Cu", "Cu", "Cu", "Cu", "Cu", "Cu", "Cu", "Cu", "Cu", "Se", "Se", "Se", "Se", "Se", "Se", "Se", "Se", "Cu", "Cu", "Cu", "Cu", "Cu", "Cu", "Cu", "Cu"], "cartesian_positions_angstrom": [[-2.128, 9.734, -16.099], [-0.338, 3.782, -15.723], [0.797, 6.052, -15.752], [-4.942, 4.069, -15.727], [-1.61, 5.863, -15.795], [-3.705, 1.943, -15.712], [-5.722, 7.896, -15.56], [-7.39, 3.797, -15.562], [-4.171, 4.994, -13.675], [-0.539, 0.713, -13.558], [-1.071, 3.043, -13.526], [1.376, 7.197, -13.529], [-5.441, 6.961, -13.286], [-2.124, 8.121, -13.122], [2.103, 5.235, -12.48], [-0.197, 7.765, -11.907], [0.372, 3.722, -11.891], [-7.211, 3.967, -11.7], [-4.809, 4.027, -11.704], [-3.927, 7.845, -11.685], [-3.93, 1.992, -10.621], [-0.074, 5.774, -10.536], [-3.919, 9.876, -10.387], [0.137, 1.94, -10.312], [-3.998, 5.856, -10.315], [-1.974, 1.984, -9.155], [1.902, 5.925, -9.086], [-1.901, 9.754, -9.062], [-1.974, 5.802, -9.05], [-5.857, 5.944, -8.846], [1.928, 7.885, -7.696], [-1.944, 7.798, -7.661], [-1.968, 3.873, -7.648], [-5.863, 3.882, -7.616], [1.96, 4.019, -7.576], [0.003, 7.842, -6.254], [-3.913, 3.907, -6.234], [-3.898, 7.856, -6.241], [-0.019, -0.004, -6.272], [-0.017, 3.928, -6.234], [-3.921, 1.96, -4.852], [-3.921, 5.881, -4.852], [-3.921, 9.802, -4.852], [0.0, 1.96, -4.852], [0.0, 5.881, -4.852], [1.96, 5.881, -3.465], [-1.96, 1.96, -3.465], [-1.96, 5.881, -3.465], [-1.96, 9.802, -3.465], [-5.881, 5.881, -3.465], [1.96, 7.841, -2.079], [-1.96, 3.921, -2.079], [-1.96, 7.841, -2.079], [-5.881, 3.921, -2.079], [1.96, 3.921, -2.079], [-3.921, 7.841, -0.693], [0.0, 0.0, -0.693], [0.0, 3.921, -0.693], [0.0, 7.841, -0.693], [-3.921, 3.921, -0.693], [-3.921, 9.802, 0.693], [0.0, 1.96, 0.693], [0.0, 5.881, 0.693], [-3.921, 1.96, 0.693], [-3.921, 5.881, 0.693], [-1.96, 5.881, 2.079], [-1.96, 9.802, 2.079], [-5.881, 5.881, 2.079], [1.96, 5.881, 2.079], [-1.96, 1.96, 2.079], [-1.96, 7.841, 3.465], [-5.881, 3.921, 3.465], [1.96, 3.921, 3.465], [1.96, 7.841, 3.465], [-1.96, 3.921, 3.465], [0.0, 3.921, 4.852], [0.0, 7.841, 4.852], [-3.921, 3.921, 4.852], [-3.921, 7.841, 4.852], [0.0, 0.0, 4.852], [-0.021, 5.879, 6.244], [-3.914, 1.959, 6.238], [-3.912, 5.88, 6.252], [-3.932, 9.799, 6.238], [0.017, 1.96, 6.245], [-1.963, 9.794, 7.614], [1.938, 5.856, 7.621], [-1.948, 1.989, 7.626], [-5.865, 5.867, 7.651], [-1.965, 5.87, 7.672], [1.978, 7.843, 8.952], [-2.018, 7.858, 9.029], [-5.801, 3.886, 9.026], [1.897, 3.906, 9.047], [-1.935, 3.913, 9.094], [-3.883, 11.731, 10.321], [0.006, 7.886, 10.323], [-4.008, 7.836, 10.44], [-3.874, 3.905, 10.52], [-0.006, 3.875, 10.554], [-0.015, 5.985, 11.74], [-3.985, 9.83, 11.766], [0.025, 1.795, 11.843], [-4.012, 5.906, 11.87], [0.104, 9.73, 11.87], [1.9, 6.57, 13.062], [-1.962, 9.695, 13.064], [-1.978, 6.114, 13.096], [-1.861, 1.155, 13.222], [-5.942, 5.724, 13.36], [-1.941, 4.322, 14.37], [-5.788, 3.62, 14.521], [-2.008, 7.929, 14.523], [1.906, 5.422, 15.084], [1.061, 3.026, 15.101], [-0.958, 1.496, 15.382], [-4.064, 11.045, 15.499], [-0.323, 5.038, 15.997], [-5.847, 6.634, 17.48], [-0.07, 8.646, 17.631], [-2.054, 4.61, 17.69], [1.657, 5.256, 17.678], [-1.868, 2.064, 17.563], [-3.959, 10.348, 17.792], [-3.937, 3.117, 18.243], [-4.092, 8.019, 18.297], [-0.016, 3.648, 18.631], [-1.973, 9.515, 18.948], [1.891, 7.599, 18.773], [-3.975, 5.62, 18.925], [-0.395, 7.796, 19.927], [-6.348, 5.884, 19.877], [-3.583, 11.376, 19.983], [-1.565, 5.434, 19.927], [-0.917, 1.689, 19.897], [-2.811, 7.501, 20.2], [0.83, 5.689, 19.99], [-5.104, 3.812, 20.169], [0.004, 8.713, 22.136], [-5.831, 6.759, 22.113], [-3.995, 10.432, 22.17], [-2.11, 4.507, 22.062], [-1.798, 2.1, 22.109], [-3.775, 8.018, 22.349], [1.745, 5.262, 22.196], [-4.153, 3.273, 22.334], [-0.027, 3.702, 23.235], [-1.999, 9.584, 23.397], [1.926, 7.614, 23.264], [-3.964, 5.657, 23.403]]}, "structure_relaxed_in_r2scan": {"lattice_angstrom": [[3.921, 7.841, 0.0], [-7.841, 3.921, 0.0], [0.623, -4.12, 40.146]], "species": ["Cu", "Cu", "Cu", "Cu", "Se", "Se", "Se", "Se", "Se", "Cu", "Se", "Se", "Cu", "Se", "Cu", "Si", "Si", "Si", "Si", "Si", "Ge", "Ge", "Ge", "Ge", "Ge", "Si", "Si", "Si", "Si", "Si", "Ge", "Ge", "Ge", "Ge", "Ge", "Si", "Si", "Si", "Si", "Si", "Ge", "Ge", "Ge", "Ge", "Ge", "Si", "Si", "Si", "Si", "Si", "Ge", "Ge", "Ge", "Ge", "Ge", "Si", "Si", "Si", "Si", "Si", "Ge", "Ge", "Ge", "Ge", "Ge", "Si", "Si", "Si", "Si", "Si", "Ge", "Ge", "Ge", "Ge", "Ge", "Si", "Si", "Si", "Si", "Si", "Ge", "Ge", "Ge", "Ge", "Ge", "Si", "Si", "Si", "Si", "Si", "Ge", "Ge", "Ge", "Ge", "Ge", "Si", "Si", "Si", "Si", "Si", "Ge", "Ge", "Ge", "Ge", "Ge", "Si", "Si", "Si", "Si", "Si", "Se", "Se", "Se", "Se", "Cu", "Se", "Cu", "Cu", "Se", "Se", "Se", "Cu", "Cu", "Se", "Cu", "Cu", "Cu", "Cu", "Cu", "Cu", "Cu", "Cu", "Cu", "Cu", "Se", "Se", "Se", "Se", "Se", "Se", "Se", "Se", "Cu", "Cu", "Cu", "Cu", "Cu", "Cu", "Cu", "Cu"], "cartesian_positions_angstrom": [[-2.145, 9.775, -16.143], [-0.295, 3.822, -15.754], [0.812, 6.091, -15.733], [-4.954, 4.095, -15.703], [-1.606, 5.873, -15.812], [-3.723, 1.952, -15.731], [-5.692, 7.94, -15.568], [-7.416, 3.816, -15.567], [-4.199, 5.029, -13.663], [-0.528, 0.666, -13.52], [-0.963, 3.033, -13.55], [1.367, 7.18, -13.499], [-5.519, 6.968, -13.245], [-2.163, 8.107, -13.119], [2.109, 5.25, -12.339], [-0.222, 7.771, -11.89], [0.359, 3.749, -11.842], [-7.174, 3.938, -11.688], [-4.792, 4.023, -11.675], [-3.94, 7.789, -11.655], [-3.918, 1.989, -10.612], [-0.072, 5.801, -10.503], [-3.932, 9.863, -10.394], [0.15, 1.927, -10.312], [-3.987, 5.828, -10.279], [-1.962, 1.98, -9.135], [1.911, 5.927, -9.054], [-1.906, 9.745, -9.062], [-1.97, 5.792, -9.009], [-5.859, 5.941, -8.828], [1.93, 7.885, -7.679], [-1.939, 7.802, -7.653], [-1.961, 3.863, -7.629], [-5.867, 3.876, -7.619], [1.958, 4.011, -7.568], [0.003, 7.844, -6.245], [-3.915, 3.903, -6.232], [-3.898, 7.854, -6.238], [-0.016, -0.007, -6.265], [-0.011, 3.924, -6.224], [-3.921, 1.96, -4.852], [-3.921, 5.881, -4.852], [-3.921, 9.802, -4.852], [0.0, 1.96, -4.852], [0.0, 5.881, -4.852], [1.96, 5.881, -3.465], [-1.96, 1.96, -3.465], [-1.96, 5.881, -3.465], [-1.96, 9.802, -3.465], [-5.881, 5.881, -3.465], [1.96, 7.841, -2.079], [-1.96, 3.921, -2.079], [-1.96, 7.841, -2.079], [-5.881, 3.921, -2.079], [1.96, 3.921, -2.079], [-3.921, 7.841, -0.693], [0.0, 0.0, -0.693], [0.0, 3.921, -0.693], [0.0, 7.841, -0.693], [-3.921, 3.921, -0.693], [-3.921, 9.802, 0.693], [0.0, 1.96, 0.693], [0.0, 5.881, 0.693], [-3.921, 1.96, 0.693], [-3.921, 5.881, 0.693], [-1.96, 5.881, 2.079], [-1.96, 9.802, 2.079], [-5.881, 5.881, 2.079], [1.96, 5.881, 2.079], [-1.96, 1.96, 2.079], [-1.96, 7.841, 3.465], [-5.881, 3.921, 3.465], [1.96, 3.921, 3.465], [1.96, 7.841, 3.465], [-1.96, 3.921, 3.465], [0.0, 3.921, 4.852], [0.0, 7.841, 4.852], [-3.921, 3.921, 4.852], [-3.921, 7.841, 4.852], [0.0, 0.0, 4.852], [-0.019, 5.879, 6.241], [-3.915, 1.957, 6.237], [-3.915, 5.88, 6.249], [-3.928, 9.799, 6.237], [0.015, 1.96, 6.242], [-1.961, 9.789, 7.612], [1.942, 5.856, 7.614], [-1.947, 1.978, 7.62], [-5.867, 5.866, 7.646], [-1.964, 5.872, 7.66], [1.977, 7.837, 8.946], [-2.013, 7.853, 9.025], [-5.811, 3.883, 9.018], [1.907, 3.905, 9.035], [-1.944, 3.911, 9.069], [-3.886, 11.726, 10.31], [0.014, 7.867, 10.306], [-4.0, 7.828, 10.427], [-3.876, 3.896, 10.492], [-0.01, 3.868, 10.512], [-0.015, 5.963, 11.722], [-3.98, 9.823, 11.764], [0.011, 1.803, 11.823], [-4.012, 5.89, 11.854], [0.089, 9.72, 11.851], [1.894, 6.557, 13.04], [-1.962, 9.698, 13.053], [-1.969, 6.105, 13.078], [-1.88, 1.142, 13.19], [-5.942, 5.716, 13.325], [-1.903, 4.304, 14.37], [-5.735, 3.628, 14.519], [-2.02, 7.924, 14.508], [1.943, 5.405, 15.099], [1.024, 3.031, 15.04], [-0.966, 1.458, 15.375], [-3.976, 11.046, 15.498], [-0.286, 5.02, 15.985], [-5.86, 6.659, 17.503], [-0.063, 8.67, 17.635], [-2.081, 4.652, 17.673], [1.641, 5.306, 17.657], [-1.87, 2.086, 17.521], [-3.963, 10.38, 17.792], [-3.917, 3.145, 18.275], [-4.092, 8.049, 18.268], [-0.037, 3.679, 18.571], [-1.981, 9.529, 18.912], [1.883, 7.619, 18.761], [-4.003, 5.642, 18.911], [-0.409, 7.804, 19.926], [-6.369, 5.905, 19.881], [-3.597, 11.4, 20.001], [-1.57, 5.441, 19.928], [-0.938, 1.7, 19.892], [-2.806, 7.506, 20.178], [0.82, 5.703, 19.99], [-5.133, 3.819, 20.166], [-0.018, 8.719, 22.151], [-5.84, 6.771, 22.112], [-3.995, 10.44, 22.184], [-2.123, 4.502, 22.038], [-1.828, 2.1, 22.1], [-3.791, 8.032, 22.295], [1.74, 5.273, 22.194], [-4.172, 3.286, 22.312], [-0.053, 3.703, 23.25], [-2.012, 9.592, 23.415], [1.909, 7.612, 23.304], [-3.988, 5.679, 23.382]]}}, {"contact_face": "(001)", "contact_strains_percent": [-2.0, -2.0], "area_angstrom2": 76.9, "formula": "Cu30Ge45Se24Si45", "electron_barrier_eV": 0.8, "hole_barrier_eV": 0.23, "interface_energy_J_per_m2": 0.46, "rough_electron_barriers_at_the_semiconductors_upper_and_lower_faces_from_the_field_in_its_middle_eV": [1.06, 0.54], "k_mesh": [4, 4, 1], "largest_force_eV_per_angstrom": 0.081, "relaxation_settled": true, "thickest_mixed_layer_angstrom": 0.0, "contact_atoms": 54, "contact_atoms_over_3.6_angstrom_from_the_semiconductors": 41, "structure_from_the_learned_potential": {"lattice_angstrom": [[3.921, 7.841, 0.0], [-7.841, 3.921, 0.0], [1.389, -3.418, 38.672]], "species": ["Cu", "Cu", "Se", "Cu", "Se", "Se", "Se", "Cu", "Cu", "Cu", "Cu", "Se", "Se", "Se", "Se", "Ge", "Ge", "Ge", "Ge", "Ge", "Si", "Si", "Si", "Si", "Si", "Ge", "Ge", "Ge", "Ge", "Ge", "Si", "Si", "Si", "Si", "Si", "Ge", "Ge", "Ge", "Ge", "Ge", "Si", "Si", "Si", "Si", "Si", "Ge", "Ge", "Ge", "Ge", "Ge", "Si", "Si", "Si", "Si", "Si", "Ge", "Ge", "Ge", "Ge", "Ge", "Si", "Si", "Si", "Si", "Si", "Ge", "Ge", "Ge", "Ge", "Ge", "Si", "Si", "Si", "Si", "Si", "Ge", "Ge", "Ge", "Ge", "Ge", "Si", "Si", "Si", "Si", "Si", "Ge", "Ge", "Ge", "Ge", "Ge", "Si", "Si", "Si", "Si", "Si", "Ge", "Ge", "Ge", "Ge", "Ge", "Si", "Si", "Si", "Si", "Si", "Se", "Se", "Cu", "Cu", "Cu", "Se", "Se", "Se", "Se", "Se", "Se", "Cu", "Cu", "Cu", "Cu", "Cu", "Cu", "Cu", "Cu", "Cu", "Cu", "Cu", "Cu", "Se", "Se", "Se", "Se", "Se", "Se", "Se", "Se", "Cu", "Cu", "Cu", "Cu", "Cu", "Cu", "Cu", "Cu"], "cartesian_positions_angstrom": [[0.563, 8.614, -15.748], [-4.365, 7.161, -15.344], [-2.517, 2.972, -14.766], [-0.799, 4.594, -14.33], [-6.09, 5.589, -14.688], [-4.307, 9.393, -14.516], [-0.502, 7.009, -14.214], [-2.5, 8.046, -13.529], [-5.79, 7.677, -13.329], [-5.932, 4.371, -12.709], [-0.224, 7.864, -12.041], [0.051, 3.93, -11.974], [3.721, 7.814, -11.822], [-3.812, 4.06, -11.804], [-3.899, 7.794, -11.626], [-0.02, 9.701, -10.627], [0.026, 6.04, -10.596], [-0.029, 1.98, -10.402], [-3.92, 9.848, -10.227], [-3.859, 5.827, -10.173], [-2.062, 1.987, -9.09], [-1.842, 9.839, -9.042], [1.856, 5.869, -9.032], [-1.798, 5.85, -8.996], [-5.914, 5.884, -8.975], [1.943, 7.859, -7.675], [-1.93, 7.852, -7.658], [-1.954, 3.896, -7.624], [1.948, 3.935, -7.611], [-5.89, 3.915, -7.605], [0.006, 7.85, -6.247], [-3.916, 3.926, -6.236], [-3.9, 7.844, -6.256], [-0.029, -0.001, -6.248], [-0.007, 3.911, -6.228], [-3.921, 1.96, -4.852], [-3.921, 5.881, -4.852], [-3.921, 9.802, -4.852], [0.0, 1.96, -4.852], [0.0, 5.881, -4.852], [1.96, 5.881, -3.465], [-1.96, 1.96, -3.465], [-1.96, 5.881, -3.465], [-1.96, 9.802, -3.465], [-5.881, 5.881, -3.465], [1.96, 7.841, -2.079], [-1.96, 3.921, -2.079], [-1.96, 7.841, -2.079], [-5.881, 3.921, -2.079], [1.96, 3.921, -2.079], [-3.921, 7.841, -0.693], [0.0, 0.0, -0.693], [0.0, 3.921, -0.693], [0.0, 7.841, -0.693], [-3.921, 3.921, -0.693], [-3.921, 9.802, 0.693], [0.0, 1.96, 0.693], [0.0, 5.881, 0.693], [-3.921, 1.96, 0.693], [-3.921, 5.881, 0.693], [-1.96, 5.881, 2.079], [-1.96, 9.802, 2.079], [-5.881, 5.881, 2.079], [1.96, 5.881, 2.079], [-1.96, 1.96, 2.079], [-1.96, 7.841, 3.465], [-5.881, 3.921, 3.465], [1.96, 3.921, 3.465], [1.96, 7.841, 3.465], [-1.96, 3.921, 3.465], [0.0, 3.921, 4.852], [0.0, 7.841, 4.852], [-3.921, 3.921, 4.852], [-3.921, 7.841, 4.852], [0.0, 0.0, 4.852], [-0.019, 5.88, 6.231], [-3.898, 1.96, 6.248], [-3.938, 5.878, 6.253], [-3.906, 9.801, 6.234], [-0.002, 1.958, 6.251], [1.954, 5.878, 7.585], [-1.942, 9.81, 7.626], [-1.974, 5.861, 7.638], [-5.899, 5.864, 7.664], [-1.947, 1.971, 7.668], [-1.955, 7.84, 8.984], [1.883, 3.949, 8.994], [2.026, 7.804, 8.996], [-5.846, 3.894, 9.076], [-1.992, 3.931, 9.093], [-3.974, 7.842, 10.305], [0.05, 7.839, 10.33], [-3.885, 11.696, 10.462], [-0.032, 3.951, 10.486], [-3.927, 3.918, 10.561], [0.002, 1.922, 11.787], [-4.014, 6.003, 11.813], [-3.886, 9.682, 11.822], [-0.07, 5.979, 11.833], [0.088, 9.688, 11.84], [-2.07, 6.637, 13.082], [-1.883, 9.059, 13.077], [1.937, 5.848, 13.154], [-5.961, 5.906, 13.297], [-1.86, 1.958, 13.284], [1.417, 4.0, 14.515], [2.395, 7.743, 14.498], [-6.991, 4.031, 14.509], [-1.271, 3.579, 14.764], [-4.76, 4.675, 14.887], [-2.562, 5.579, 15.08], [-1.444, 10.09, 15.065], [-1.702, 2.83, 17.068], [-5.86, 4.993, 17.133], [0.052, 6.922, 17.132], [-3.8, 8.771, 17.185], [-2.402, 6.74, 17.276], [-1.348, 8.946, 17.304], [-0.393, 0.887, 17.601], [0.668, 3.092, 17.441], [1.062, 8.804, 18.309], [-4.77, 6.872, 18.349], [-2.838, 10.747, 18.386], [-0.87, 4.933, 18.308], [0.845, 6.516, 19.426], [-4.979, 4.505, 19.415], [-2.634, 3.34, 19.358], [-4.547, 9.19, 19.47], [-0.792, 9.923, 19.532], [1.174, 4.109, 19.547], [2.98, 7.67, 19.64], [-2.883, 5.744, 19.52], [0.049, 6.859, 21.683], [-5.838, 4.891, 21.656], [-1.671, 2.869, 21.536], [-3.747, 8.727, 21.687], [-1.269, 8.967, 21.716], [0.754, 3.027, 21.647], [-0.45, 0.759, 21.848], [-2.367, 6.63, 21.749], [1.1, 8.822, 22.833], [-4.736, 6.758, 22.65], [-2.856, 10.75, 22.891], [-0.722, 4.833, 22.689]]}, "structure_relaxed_in_r2scan": {"lattice_angstrom": [[3.921, 7.841, 0.0], [-7.841, 3.921, 0.0], [1.388, -3.429, 38.68]], "species": ["Cu", "Cu", "Se", "Cu", "Se", "Se", "Se", "Cu", "Cu", "Cu", "Cu", "Se", "Se", "Se", "Se", "Ge", "Ge", "Ge", "Ge", "Ge", "Si", "Si", "Si", "Si", "Si", "Ge", "Ge", "Ge", "Ge", "Ge", "Si", "Si", "Si", "Si", "Si", "Ge", "Ge", "Ge", "Ge", "Ge", "Si", "Si", "Si", "Si", "Si", "Ge", "Ge", "Ge", "Ge", "Ge", "Si", "Si", "Si", "Si", "Si", "Ge", "Ge", "Ge", "Ge", "Ge", "Si", "Si", "Si", "Si", "Si", "Ge", "Ge", "Ge", "Ge", "Ge", "Si", "Si", "Si", "Si", "Si", "Ge", "Ge", "Ge", "Ge", "Ge", "Si", "Si", "Si", "Si", "Si", "Ge", "Ge", "Ge", "Ge", "Ge", "Si", "Si", "Si", "Si", "Si", "Ge", "Ge", "Ge", "Ge", "Ge", "Si", "Si", "Si", "Si", "Si", "Se", "Se", "Cu", "Cu", "Cu", "Se", "Se", "Se", "Se", "Se", "Se", "Cu", "Cu", "Cu", "Cu", "Cu", "Cu", "Cu", "Cu", "Cu", "Cu", "Cu", "Cu", "Se", "Se", "Se", "Se", "Se", "Se", "Se", "Se", "Cu", "Cu", "Cu", "Cu", "Cu", "Cu", "Cu", "Cu"], "cartesian_positions_angstrom": [[0.624, 8.515, -15.709], [-4.341, 7.131, -15.324], [-2.505, 2.98, -14.829], [-0.868, 4.599, -14.218], [-6.085, 5.585, -14.696], [-4.275, 9.386, -14.556], [-0.503, 7.002, -14.21], [-2.471, 8.053, -13.494], [-5.792, 7.694, -13.34], [-5.957, 4.336, -12.692], [-0.229, 7.859, -12.02], [0.048, 3.902, -11.96], [3.688, 7.808, -11.82], [-3.823, 4.091, -11.798], [-3.914, 7.829, -11.636], [-0.024, 9.698, -10.62], [0.021, 6.042, -10.574], [-0.033, 1.971, -10.372], [-3.927, 9.858, -10.202], [-3.862, 5.849, -10.165], [-2.069, 1.991, -9.079], [-1.844, 9.84, -9.035], [1.849, 5.866, -9.015], [-1.806, 5.85, -8.989], [-5.911, 5.885, -8.968], [1.944, 7.862, -7.668], [-1.934, 7.852, -7.652], [-1.958, 3.902, -7.618], [1.948, 3.934, -7.603], [-5.889, 3.914, -7.6], [0.004, 7.852, -6.242], [-3.916, 3.925, -6.23], [-3.904, 7.84, -6.252], [-0.024, -0.001, -6.247], [-0.009, 3.912, -6.223], [-3.921, 1.96, -4.852], [-3.921, 5.881, -4.852], [-3.921, 9.802, -4.852], [0.0, 1.96, -4.852], [0.0, 5.881, -4.852], [1.96, 5.881, -3.465], [-1.96, 1.96, -3.465], [-1.96, 5.881, -3.465], [-1.96, 9.802, -3.465], [-5.881, 5.881, -3.465], [1.96, 7.841, -2.079], [-1.96, 3.921, -2.079], [-1.96, 7.841, -2.079], [-5.881, 3.921, -2.079], [1.96, 3.921, -2.079], [-3.921, 7.841, -0.693], [0.0, 0.0, -0.693], [0.0, 3.921, -0.693], [0.0, 7.841, -0.693], [-3.921, 3.921, -0.693], [-3.921, 9.802, 0.693], [0.0, 1.96, 0.693], [0.0, 5.881, 0.693], [-3.921, 1.96, 0.693], [-3.921, 5.881, 0.693], [-1.96, 5.881, 2.079], [-1.96, 9.802, 2.079], [-5.881, 5.881, 2.079], [1.96, 5.881, 2.079], [-1.96, 1.96, 2.079], [-1.96, 7.841, 3.465], [-5.881, 3.921, 3.465], [1.96, 3.921, 3.465], [1.96, 7.841, 3.465], [-1.96, 3.921, 3.465], [0.0, 3.921, 4.852], [0.0, 7.841, 4.852], [-3.921, 3.921, 4.852], [-3.921, 7.841, 4.852], [0.0, 0.0, 4.852], [-0.017, 5.881, 6.23], [-3.904, 1.96, 6.246], [-3.938, 5.881, 6.251], [-3.91, 9.801, 6.232], [-0.003, 1.959, 6.25], [1.955, 5.881, 7.584], [-1.946, 9.806, 7.623], [-1.973, 5.871, 7.632], [-5.899, 5.866, 7.66], [-1.951, 1.97, 7.66], [-1.956, 7.843, 8.991], [1.892, 3.952, 8.987], [2.014, 7.808, 8.993], [-5.854, 3.892, 9.063], [-1.994, 3.936, 9.071], [-3.973, 7.842, 10.302], [0.047, 7.845, 10.33], [-3.896, 11.71, 10.439], [-0.033, 3.947, 10.448], [-3.929, 3.921, 10.531], [0.007, 1.937, 11.757], [-4.027, 5.995, 11.808], [-3.893, 9.694, 11.816], [-0.066, 5.968, 11.82], [0.082, 9.708, 11.834], [-2.065, 6.631, 13.058], [-1.891, 9.056, 13.062], [1.932, 5.845, 13.14], [-5.98, 5.899, 13.295], [-1.857, 1.942, 13.264], [1.399, 3.997, 14.536], [2.375, 7.736, 14.501], [-7.005, 4.037, 14.466], [-1.265, 3.577, 14.728], [-4.758, 4.672, 14.867], [-2.556, 5.579, 15.077], [-1.447, 10.091, 15.064], [-1.68, 2.836, 17.052], [-5.835, 4.983, 17.127], [0.033, 6.941, 17.174], [-3.775, 8.79, 17.196], [-2.413, 6.735, 17.264], [-1.331, 8.973, 17.278], [-0.353, 0.913, 17.635], [0.721, 3.131, 17.343], [1.094, 8.816, 18.292], [-4.767, 6.87, 18.301], [-2.826, 10.767, 18.392], [-0.861, 4.906, 18.277], [0.845, 6.511, 19.447], [-4.974, 4.516, 19.415], [-2.638, 3.332, 19.349], [-4.551, 9.193, 19.458], [-0.789, 9.924, 19.517], [1.177, 4.106, 19.5], [2.973, 7.672, 19.638], [-2.879, 5.738, 19.491], [0.038, 6.858, 21.681], [-5.85, 4.893, 21.625], [-1.653, 2.887, 21.526], [-3.759, 8.698, 21.653], [-1.277, 8.964, 21.722], [0.767, 3.033, 21.591], [-0.457, 0.783, 21.859], [-2.362, 6.63, 21.711], [1.092, 8.853, 22.865], [-4.724, 6.713, 22.664], [-2.832, 10.756, 22.896], [-0.698, 4.838, 22.748]]}}], "notes_on_the_results": {"notes": ["at hole barriers under 0.13 eV the Fermi level is inside r²SCAN's own valence band, whose holes may hold the barrier up", "the search could add or remove atoms at the chemical potentials given, as if from a reservoir, and the interface energy includes what that gained; had the two crystals been their only source, with pure elements left over, the same cells would give 0.55 J/m², or less if those elements reacted in turn"]}, "run_times": ["structure search with the learned potential PET-MAD, 3 runs (144 to 150 atoms): 842 to 925 s each on 16 vCPUs (AMD EPYC).", "r²SCAN relaxation in our DFT code, 3 runs (144 to 150 atoms): 193 to 354 s each on 16 vCPUs (AMD EPYC, Intel Xeon).", "r²SCAN single point in our DFT code (150 atoms): 6,743 s on 16 vCPUs (Intel Xeon).", "r²SCAN single point in our DFT code, 2 runs (144 to 150 atoms): 371 to 375 s each on 16 vCPUs (AMD EPYC, Intel Xeon)."]}